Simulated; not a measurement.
{"formula": "Ac2PuTe3", "space_group": "Immm", "property": "band gap", "method": {"name": "HSE06, without phonons or spin–orbit coupling", "program": "dft", "known_error": "In our tests HSE06 left no gap in two magnets that are measured to have one of about 1 eV or more."}, "notes": ["The calculation keeps the crystal's symmetry, so it could miss a gap that needs orbitals or charges to order, or atoms to pair.", "The remaining notes are on the crystal's structure and ground state.", "A partly filled 5f shell has several states in r²SCAN, and a calculation can end in one that is up to 0.1 eV per atom above the lowest, with another gap and another ranking of the magnetic orders. In our tests, r²SCAN's volumes for metals with moments on plutonium ran from 6% too small to 10% too large.", "The ground state's moments on plutonium are the spins alone, without the orbital moments that spin–orbit coupling brings. The real moments on plutonium, and their order, may be quite different, and in many such metals they vanish.", "DFT can miss strong correlation in the 5f bands of plutonium, so the real states at the Fermi level may be quite different.", "r²SCAN+rVV10 can give a metal moments that are too large, or that the real one lacks, and can choose the wrong order."], "caution": "The crystal's structure or ground state is in some doubt; see the notes after the results.", "structure": {"cell": {"a": 4.628, "b": 6.58, "c": 13.952}, "sites": [["Ac", "4i", 0, 0, 0.3303], ["Pu", "2a", 0, 0, 0], ["Te", "2d", 0.5, 0, 0.5], ["Te", "4j", 0.5, 0, 0.1572]], "relaxed_in": "r²SCAN+rVV10", "starting_structure": "a calculated one from the Alexandria database"}, "values": {"band_gap_eV": 0.0}, "ground_state": {"method": "r²SCAN+rVV10", "program": "dft", "energy_above_hull_meV_per_atom": 0, "band_gap_eV": 0.0, "band_gap_with_spin_orbit_eV": 0.0, "magnetic_order": "antiferromagnetic"}, "notes_on_the_results": {"notes": ["The remaining notes are on the crystal's structure and ground state.", "In its magnetic order, a distortion strains the crystal by up to 0.4% and shifts atoms by up to 0.01 Å, which is averaged out in the structure that is given.", "Spin–orbit coupling takes the ground state's density of states at the Fermi level from 0.59 to 0.73 per eV per atom."]}, "run_times": {"this_property": ["HSE06 single point with band energies, 2 runs (12 atoms, 15 k-points, bands at 4 k-points, spin-polarised): 11 to 15 min each on 32 vCPUs (Intel Xeon).", "PBEsol+U single point, 3 runs (12 atoms, 12 k-points, spin-polarised): 28 s to 5.2 min each on 4 vCPUs (Intel Xeon), summing to 6.3 min.", "PBEsol+U search for the lowest filling of the orbitals (12 atoms, 12 k-points, spin-polarised, light settings): 2.6 min on 4 vCPUs (Intel Xeon).", "Together these used 15 vCPU-hours."]}}